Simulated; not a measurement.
{"material": "amorphous SiO₂/largely crystalline HfO₂ with an oxide layer of 50% Gd and 50% Ti", "family": "dipole layers between amorphous silica and largely crystalline hafnia", "design": {"dopant": "Gd", "codopant": "Ti", "share": 50}, "added_cations_1e14_per_cm2": {"Gd": 3.63, "Ti": 3.63}, "method": "Learned potentials made this structure. NEP89 quenched the two films, and PET-MAD relaxed them, and then, with every mass set to 25 u, melted the middle of the stack at 5000 K, held it at 3200 K for 4.5 ps, cooled it to 1400 K in 9 ps and then to 100 K, and relaxed it. r²SCAN in VASP at 420 eV (PAW, Γ point, dipole correction) then relaxed it for up to 12 steps, towards 0.12 eV/Å. Atoms tagged 0 stayed where the potentials put them, and those tagged 2 moved as one body. A threshold shift is the vacuum step of a blank, which is the same stack with a layer of HfO₂, less this stack's. The learned potential is poor for open 4f shells, so it melted Y in place of Gd, and only the DFT relaxation tells the two apart. There Gd is trivalent, with its 4f electrons held in the core, so their levels are left out of the gap. Our DFT code has no PAW file of Eu, Gd or Yb with 4f in the core, so VASP calculated these cells. The undoped ones are our DFT code's.", "check_against_measurements": "This method missed its check: for six elements, differences between mean shifts were 0.32 V off, where 0.25 was allowed and predicting no change gives 0.44. That supports a large change's direction, and not its size. The other quantities are unchecked. Measured with Gd alone, in other stacks: about −0.35 V from a cap of unknown dose, though +0.11 V without the gate's silicon overlayer (Caraveo-Frescas et al., Applied Physics Letters, 2012). Measured with Ti alone, in other stacks: about +0.25 V for 1 nm of its oxide (Maeng et al., Applied Physics Letters 96, 082905, 2010).", "limits": "There is no silicon channel, gate metal or fixed charge, and the layer was put at the interface by hand. The potentials have no explicit long-range electrostatics. PET-MAD's energies favour large dipoles more than r²SCAN's do, so it probably exaggerates differences between layers. The slab's free faces can set its gap. The melt's height is fixed by an assumed volume for each oxide, which the added thickness mostly repeats.", "note": "This is one small glass. Its step scatters from glass to glass by 0.6 to 1.2 V, depending on the layer, so only the mean of many is a prediction. A state's shares are of its weight inside VASP's PAW spheres, and another division would give other shares.", "zero_of_the_shifts": "The blank only adds HfO₂ to HfO₂, which should shift nothing, yet its vacuum step lies 0.26 ± 0.05 V from that of the stack with no layer, for an unknown cause. So the zero of these shifts is unsure by about that much, and those from the blank were mostly more negative than the measured ones.", "threshold_shift_of_all_cells_V": {"mean": -0.309, "standard_error": 0.072, "cells": 126, "mean_from_the_stack_with_no_layer": -0.04}, "r2SCAN": {"vacuum_step_hafnia_less_silica_eV": -1.549, "slab_gap_eV": 3.124, "highest_filled_state_shares": {"O": 0.91, "Si": 0.0, "Hf": 0.02, "Gd": 0.06, "Ti": 0.01}, "lowest_empty_state_shares": {"O": 0.08, "Si": 0.0, "Hf": 0.04, "Gd": 0.02, "Ti": 0.85}, "threshold_shift_V": -0.044, "largest_force_left_eV_per_angstrom": 0.073, "dopants": {"Gd": {"effective_coordination_number": 5.14, "oxygen_bond_angstrom": 2.287, "share_of_its_oxygens_on_Si": 0.44, "share_of_its_oxygens_on_Hf": 0.61}, "Ti": {"effective_coordination_number": 4.5, "oxygen_bond_angstrom": 1.895, "share_of_its_oxygens_on_Si": 0.21, "share_of_its_oxygens_on_Hf": 0.63}}, "Si_O_Si_bridges": 42, "oxygens_on_one_Si": 12, "O_O_bonds": 0}, "structure_from_the_learned_potentials": {"cell_angstrom": [10.5, 10.5, 29.0], "elements": "O O O Si O Si O Si O O O Si Si O Si O Si O O Si O O O Si Si O O O Si Si O Si O Si O Si O Si O Si O O Si O Si O O O O Si O O O O O O O O O O Si O Si O Si O O O O O Si O O O O O Hf O Hf Hf Hf Hf O O O O Hf O O Hf O O Hf O O Hf O O Hf O O O Hf O O O O Hf O Hf Hf O O O Hf O Hf O Hf O Hf O O Hf O O O O O O O O O O Hf Hf O Hf O Hf O O Hf O Gd O Ti O O O Ti Ti Gd O O O O Ti Gd O O O O O Gd O", "tags": "0001011001011100000101101101110001101010100110110100101011000011010100011111211122112121222222122211211121212212221112121112222121121121221221121111111111111111111111", "positions_angstrom": [[5.747, 2.725, 7.568], [1.735, 3.892, 5.599], [0.318, 4.396, 7.745], [6.323, 3.004, 9.04], [6.294, 5.914, 7.428], [3.824, 4.475, 10.352], [2.418, 4.439, 9.524], [0.259, 4.372, 6.118], [9.318, 0.576, 5.337], [10.452, 4.532, 10.478], [5.131, 6.697, 5.332], [10.065, 10.106, 10.931], [0.896, 4.945, 9.206], [10.494, 1.439, 14.121], [8.843, 1.992, 5.997], [10.344, 5.91, 5.715], [7.461, 5.685, 8.53], [9.013, 8.357, 5.977], [1.593, 8.544, 7.701], [6.301, 10.155, 15.186], [6.5, 4.325, 5.377], [6.895, 1.729, 12.718], [9.806, 0.909, 9.936], [5.953, 2.95, 5.978], [1.298, 8.117, 9.232], [5.768, 9.226, 13.908], [3.918, 0.04, 8.564], [3.486, 3.687, 14.243], [5.586, 7.587, 13.759], [4.068, 8.903, 8.966], [9.634, 3.344, 5.508], [9.035, 6.769, 6.179], [1.346, 0.962, 8.37], [2.729, 3.064, 12.918], [1.336, 4.156, 15.581], [6.416, 5.857, 5.798], [0.097, 8.849, 10.052], [2.049, 9.017, 6.219], [6.927, 1.779, 9.872], [10.226, 0.905, 8.4], [6.969, 6.456, 9.884], [4.352, 7.884, 7.67], [3.193, 3.701, 6.327], [0.951, 6.556, 9.201], [5.628, 7.039, 10.629], [0.735, 9.336, 5.361], [2.748, 8.494, 9.858], [5.284, 8.508, 9.974], [9.304, 1.963, 7.566], [10.259, 3.962, 12.01], [8.743, 6.346, 7.752], [9.842, 10.011, 7.674], [7.703, 2.828, 18.166], [4.4, 3.028, 5.414], [8.639, 10.167, 11.67], [3.531, 5.275, 6.808], [5.039, 3.684, 9.703], [1.243, 3.573, 12.565], [7.236, 1.981, 5.662], [2.794, 10.474, 6.326], [9.833, 9.723, 6.074], [7.792, 6.409, 5.224], [1.099, 0.587, 13.352], [9.778, 4.942, 13.251], [3.943, 6.858, 6.434], [2.539, 1.429, 13.141], [7.516, 4.09, 8.847], [0.784, 10.486, 11.903], [2.828, 7.73, 5.621], [3.059, 2.506, 7.449], [2.815, 0.906, 7.679], [5.222, 0.914, 15.027], [2.275, 8.023, 20.113], [10.371, 10.336, 16.869], [2.748, 1.298, 15.941], [2.395, 8.829, 16.606], [0.527, 5.532, 23.346], [9.218, 2.676, 20.252], [9.171, 9.31, 18.228], [0.458, 1.676, 19.698], [2.278, 8.196, 22.241], [7.526, 5.532, 23.346], [9.385, 5.426, 19.175], [3.895, 10.229, 18.548], [7.528, 6.785, 21.762], [7.421, 7.833, 18.094], [9.276, 8.196, 22.244], [5.832, 0.234, 19.97], [7.525, 4.061, 21.958], [5.773, 2.945, 22.248], [0.526, 9.311, 21.958], [9.275, 4.384, 23.773], [7.528, 0.28, 23.352], [7.524, 1.534, 21.77], [0.5, 7.969, 18.056], [0.526, 0.279, 23.352], [5.781, 9.633, 23.773], [2.276, 4.382, 23.776], [3.889, 6.469, 19.67], [2.344, 2.451, 20.112], [7.529, 9.313, 21.955], [5.898, 7.906, 20.138], [7.491, 6.485, 19.617], [1.476, 0.024, 19.049], [5.771, 1.577, 23.724], [9.379, 5.642, 16.388], [2.274, 6.825, 23.714], [0.477, 6.623, 19.596], [5.776, 6.827, 23.716], [4.025, 5.532, 23.344], [5.853, 3.88, 18.066], [4.023, 4.059, 21.956], [9.274, 9.631, 23.776], [9.278, 1.575, 23.724], [0.534, 8.638, 15.849], [9.181, 7.924, 20.035], [4.322, 2.603, 15.829], [2.274, 1.572, 23.727], [7.754, 6.809, 16.33], [5.774, 4.386, 23.77], [4.148, 1.453, 19.644], [0.099, 2.917, 18.088], [5.787, 2.766, 20.023], [2.274, 2.942, 22.251], [0.526, 6.784, 21.761], [4.027, 6.785, 21.761], [2.279, 9.63, 23.771], [7.321, 5.318, 17.707], [9.279, 6.825, 23.718], [4.534, 2.279, 17.856], [4.108, 7.737, 18.222], [0.526, 1.532, 21.769], [2.153, 5.579, 19.287], [4.287, 4.622, 16.835], [9.274, 2.944, 22.25], [5.712, 9.239, 18.535], [4.023, 1.533, 21.769], [5.779, 8.196, 22.242], [7.448, 10.382, 18.144], [4.028, 0.279, 23.351], [4.031, 9.312, 21.958], [6.663, 6.82, 14.706], [7.606, 1.356, 19.647], [0.526, 4.059, 21.959], [7.762, 2.243, 14.651], [9.404, 0.255, 19.625], [9.098, 3.974, 17.656], [1.429, 9.755, 14.3], [4.352, 6.013, 10.5], [7.772, 0.198, 15.208], [7.945, 1.453, 11.395], [10.473, 5.098, 14.99], [3.54, 9.874, 15.105], [4.077, 7.308, 14.303], [9.307, 3.296, 15.892], [0.97, 6.727, 15.079], [9.052, 8.281, 16.163], [2.393, 9.089, 18.506], [0.643, 1.873, 16.164], [5.886, 7.206, 12.215], [3.633, 3.647, 11.728], [6.269, 3.198, 15.951], [5.614, 5.382, 19.519], [5.63, 9.302, 16.414], [3.06, 5.704, 15.454], [9.186, 2.765, 11.92]]}, "structure_after_r2SCAN": {"cell_angstrom": [10.5, 10.5, 29.0], "elements": "O O O Si O Si O Si O O O Si Si O Si O Si O O Si O O O Si Si O O O Si Si O Si O Si O Si O Si O Si O O Si O Si O O O O Si O O O O O O O O O O Si O Si O Si O O O O O Si O O O O O Hf O Hf Hf Hf Hf O O O O Hf O O Hf O O Hf O O Hf O O Hf O O O Hf O O O O Hf O Hf Hf O O O Hf O Hf O Hf O Hf O O Hf O O O O O O O O O O Hf Hf O Hf O Hf O O Hf O Gd O Ti O O O Ti Ti Gd O O O O Ti Gd O O O O O Gd O", "tags": "0001011001011100000101101101110001101010100110110100101011000011010100011111211122112121222222122211211121212212221112121112222121121121221221121111111111111111111111", "positions_angstrom": [[5.747, 2.725, 7.568], [1.735, 3.892, 5.599], [0.318, 4.396, 7.745], [6.322, 3.011, 9.032], [6.294, 5.914, 7.428], [3.838, 4.517, 10.316], [2.433, 4.475, 9.495], [0.259, 4.372, 6.118], [9.318, 0.576, 5.337], [10.47, 4.498, 10.479], [5.131, 6.697, 5.332], [10.067, 10.108, 10.92], [0.895, 4.946, 9.202], [10.571, 1.512, 14.07], [8.843, 1.992, 5.997], [10.344, 5.91, 5.715], [7.461, 5.685, 8.53], [9.013, 8.357, 5.977], [1.593, 8.544, 7.701], [6.474, 10.28, 15.09], [6.5, 4.325, 5.377], [6.876, 1.725, 12.645], [9.802, 0.921, 9.935], [5.953, 2.95, 5.978], [1.302, 8.113, 9.231], [6.016, 9.279, 13.835], [3.918, 0.04, 8.564], [3.583, 3.723, 14.188], [5.742, 7.655, 13.73], [4.074, 8.906, 8.962], [9.634, 3.344, 5.508], [9.035, 6.769, 6.179], [1.346, 0.962, 8.37], [2.782, 3.106, 12.891], [1.508, 4.229, 15.569], [6.416, 5.857, 5.798], [0.102, 8.857, 10.042], [2.049, 9.017, 6.219], [6.922, 1.767, 9.833], [10.226, 0.905, 8.4], [6.983, 6.467, 9.874], [4.352, 7.884, 7.67], [3.193, 3.701, 6.327], [0.93, 6.558, 9.212], [5.654, 7.063, 10.617], [0.735, 9.336, 5.361], [2.754, 8.487, 9.856], [5.298, 8.528, 9.965], [9.304, 1.963, 7.566], [10.283, 3.962, 12.025], [8.743, 6.346, 7.752], [9.842, 10.011, 7.674], [7.861, 2.871, 18.064], [4.4, 3.028, 5.414], [8.642, 10.149, 11.658], [3.531, 5.275, 6.808], [5.051, 3.723, 9.674], [1.281, 3.613, 12.578], [7.236, 1.981, 5.662], [2.794, 10.474, 6.326], [9.833, 9.723, 6.074], [7.792, 6.409, 5.224], [1.153, 0.632, 13.294], [9.8, 4.955, 13.249], [3.943, 6.858, 6.434], [2.596, 1.463, 13.064], [7.516, 4.09, 8.847], [0.795, 10.529, 11.858], [2.828, 7.73, 5.621], [3.059, 2.506, 7.449], [2.815, 0.906, 7.679], [5.338, 0.973, 14.888], [2.434, 8.078, 19.991], [10.497, 10.357, 16.771], [2.926, 1.345, 15.854], [2.529, 8.877, 16.484], [0.689, 5.56, 23.213], [9.377, 2.718, 20.132], [9.333, 9.359, 18.149], [0.623, 1.723, 19.591], [2.44, 8.225, 22.108], [7.688, 5.561, 23.213], [9.532, 5.491, 19.125], [4.056, 10.265, 18.481], [7.69, 6.814, 21.63], [7.584, 7.872, 18.0], [9.438, 8.224, 22.111], [5.994, 0.295, 19.842], [7.687, 4.09, 21.825], [5.935, 2.974, 22.115], [0.688, 9.34, 21.826], [9.437, 4.413, 23.64], [7.69, 0.309, 23.219], [7.686, 1.563, 21.638], [0.641, 8.012, 17.939], [0.688, 0.308, 23.22], [5.943, 9.662, 23.641], [2.438, 4.411, 23.643], [4.049, 6.534, 19.537], [2.512, 2.484, 19.995], [7.691, 9.342, 21.822], [6.04, 7.951, 20.016], [7.619, 6.527, 19.513], [1.614, 0.103, 18.862], [5.933, 1.606, 23.592], [9.585, 5.743, 16.425], [2.436, 6.854, 23.581], [0.634, 6.69, 19.482], [5.938, 6.856, 23.583], [4.187, 5.561, 23.211], [6.022, 3.919, 17.95], [4.185, 4.088, 21.823], [9.436, 9.66, 23.644], [9.44, 1.604, 23.592], [0.651, 8.662, 15.765], [9.357, 7.981, 19.932], [4.498, 2.643, 15.728], [2.436, 1.601, 23.594], [7.919, 6.854, 16.265], [5.936, 4.415, 23.637], [4.321, 1.509, 19.521], [0.276, 2.985, 18.018], [5.942, 2.818, 19.913], [2.436, 2.971, 22.118], [0.688, 6.813, 21.628], [4.188, 6.814, 21.628], [2.441, 9.659, 23.638], [7.484, 5.357, 17.623], [9.441, 6.854, 23.585], [4.752, 2.291, 17.733], [4.275, 7.776, 18.074], [0.688, 1.561, 21.636], [2.306, 5.666, 19.134], [4.45, 4.639, 16.77], [9.436, 2.973, 22.117], [5.877, 9.302, 18.421], [4.185, 1.562, 21.636], [5.941, 8.225, 22.109], [7.622, 10.416, 18.066], [4.19, 0.308, 23.219], [4.193, 9.341, 21.825], [6.776, 6.832, 14.678], [7.772, 1.403, 19.526], [0.688, 4.088, 21.826], [8.018, 2.414, 14.449], [9.572, 0.315, 19.51], [9.268, 4.062, 17.624], [1.49, 9.805, 14.228], [4.369, 6.05, 10.486], [7.924, 0.38, 15.11], [7.948, 1.436, 11.347], [10.596, 5.114, 14.978], [3.687, 9.9, 14.93], [4.213, 7.473, 14.276], [9.501, 3.437, 15.827], [1.071, 6.771, 15.002], [9.179, 8.325, 16.047], [2.554, 9.145, 18.368], [0.824, 1.884, 16.129], [5.958, 7.222, 12.19], [3.65, 3.682, 11.681], [6.438, 3.255, 15.82], [5.761, 5.442, 19.392], [5.816, 9.428, 16.331], [3.206, 5.799, 15.437], [9.19, 2.763, 11.99]]}, "run_times": ["melt and quench of 2 cells with the learned potential PET-MAD, 64 runs (166 atoms): 3,699 to 5,642 s each on 4 vCPUs (AMD EPYC).", "r²SCAN relaxation in VASP, 128 runs (166 atoms): 1,316 to 18,866 s each on 16 vCPUs (AMD EPYC, Intel Xeon).", "HSE06 single point in VASP, 4 runs (166 atoms): 1,279 to 2,992 s each on 16 vCPUs (AMD EPYC, Intel Xeon)."]}